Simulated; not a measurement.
{"formula": "K2TeS4", "space_group": "C2/m", "property": "electric field gradients and quadrupole couplings", "method": {"name": "r²SCAN+rVV10", "program": "dft", "known_error": "In our tests on 74 crystals, 83 quadrupole couplings of various elements lay typically 10% from the measured ones, and within 25% four times in five, though small ones can be far off."}, "notes": ["The gradients are for atoms at rest. Vzz is the tensor's principal value of largest size. A coupling is the size of eQVzz/h, for the isotope's tabulated quadrupole moment Q (Stone, IAEA, INDC(NDS)-0833, 2021).", "Spin–orbit coupling is left out, which can move the gradients at and beside Te. In our tests it moved some heavy elements' by next to nothing, and Bi's in Bi₂Se₃ by over half.", "The remaining notes are on the crystal's structure and ground state.", "The gap in r²SCAN+rVV10 is typically 20 to 30% too narrow, by our tests."], "structure": {"cell": {"a": 10.257, "b": 7.982, "c": 4.937, "beta": 113.99}, "sites": [["K", "4i", 0.3236, 0, 0.6867], ["Te", "2a", 0, 0, 0], ["S", "8j", 0.0788, 0.243, 0.7153]], "relaxed_in": "r²SCAN+rVV10", "starting_structure": "a calculated one, made by putting other elements into a structure from the Materials Project or the Crystallography Open Database and relaxing it with the learned potential PET-OMat"}, "values": {"sites": {"K": {"Vzz_1e21_V_per_m2": -0.97, "asymmetry": 0.61, "Vzz_axis": "along a", "isotope": "39K", "quadrupole_coupling_size_MHz": 1.42, "highest_NQR_line_MHz": 0.751}, "Te": {"Vzz_1e21_V_per_m2": -110, "asymmetry": 0.05}, "S": {"Vzz_1e21_V_per_m2": 23.0, "asymmetry": 0.67, "isotope": "33S", "quadrupole_coupling_size_MHz": 38.6, "highest_NQR_line_MHz": 20.7}}}, "ground_state": {"method": "r²SCAN+rVV10", "program": "dft", "energy_above_hull_meV_per_atom": 12, "magnetic_order": "none"}, "run_times": {"this_property": ["r²SCAN+rVV10 single point with electric field gradients (7 atoms, 245 k-points): 21 s on 4 vCPUs (Intel Xeon)."]}}